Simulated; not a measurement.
{"material": "amorphous Sn₆₂In₂₁Al₁₇ oxide", "family": "amorphous oxide semiconductors", "design": {"base": "Sn", "second": "In", "second_percent": 21, "third": "Al", "third_percent": 17, "fourth": null, "fourth_percent": 0}, "nominal_atomic_percent": {"Al": 6.05, "In": 7.47, "O": 64.41, "Sn": 22.06}, "method": "One cell of this glass, which learned potentials quenched from the melt and DFT then relaxed. One cell's values scatter about the glass's. Springs kept the hot anions from pairing. So fast a quench leaves more disorder than a real glass has, and the composition may really crystallise or unmix. VASP then calculated the cells in r²SCAN+rVV10 at one k-point, without spin. A cell counts as relaxed if no force is over 0.15 eV/Å. A learned potential proposes how the ions follow a strain or a field, and directions in which it slides are pinned. That can leave one cell's modulus a fifth too high. The moduli are Voigt's averages, an upper bound. Neighbours are counted within 1.32 times the cation's usual distance to its three nearest anions, and their means are over the cations. The mean bond length averages each kind of bond's median. The formation energy is from the elements' crystals and molecules, whose runs had their own cutoff and k-meshes, with no correction. The electrons' responses are plain r²SCAN's. The spectrum is of independent electrons on a finer mesh, with the empty bands raised by HSE06's shift. Tauc's line is fitted where α is 30,000 to 200,000 per cm, and no gap is given where it ends well below the cells' lowest transitions. The index is at 633 nm, from ε∞ in a finite field, with that spectrum's dispersion.", "check_against_measurements": {"summary": "Against measurements on dense films and bulk glasses of oxides and oxynitrides, this method's mean error, and its root-mean-square error in a change, were: density 1% low and 5% (45 cases); Young's modulus 18% low and 21% (29 cases); index 1% high and 3% (34 cases); dielectric constant κ 3% low and 37% (76 cases); Tauc gap 13% low and 23% (31 cases, and 1 with no value). Over amorphous materials of all sorts, they were 1% high and 2% for 50 bond lengths, and 1% high and 13% for 53 coordination numbers. No formation energy or thermal conductivity was compared.", "properties": {"density": {"bar": "met", "least_change_taken_as_resolved": "12%"}, "Young's modulus": {"bar": "missed, with an error in a change of 21% (23% among films), against a bar of 11% and 64% for predicting no change", "least_change_taken_as_resolved": "26%"}, "refractive index": {"bar": "missed, with an error in a change of 4.1% among films, against a bar of 3.5% and 19% for predicting no change", "least_change_taken_as_resolved": "7%"}, "dielectric constant κ": {"bar": "missed, with an error in a change of 37% (45% among films), against a bar of 15% and 90% for predicting no change", "least_change_taken_as_resolved": "57%"}, "mean bond length": {"bar": "missed, with an error in a change of 2.7% among films, against a bar of 2% and 22% for predicting no change", "least_change_taken_as_resolved": "4%"}, "mean coordination number": {"bar": "missed, with an error in a change of 13% (15% among films), against a bar of 10% and 69% for predicting no change", "least_change_taken_as_resolved": "17%"}}}, "atoms_in_the_cell": {"Al": 6, "In": 8, "O": 67, "Sn": 23}, "density_g_per_cm3": 6.191, "youngs_modulus_gpa": 128.387, "mean_coordination": 5.595, "mean_bond_length_angstrom": 2.046, "formation_energy_ev_per_atom": -1.964, "bulk_modulus_gpa": 116.267, "shear_modulus_gpa": 48.781, "failures": [], "structure_from_the_learned_potential": {"cubic_cell_side_angstrom": 10.948, "positions_angstrom": {"Al": [[8.663, 3.548, 9.377], [4.579, 5.543, 1.49], [6.336, 2.314, 7.874], [5.976, 9.175, 7.18], [3.763, 9.759, 3.092], [1.023, 7.327, 7.117]], "In": [[5.469, 8.754, 10.71], [3.751, 7.28, 5.016], [7.113, 4.089, 1.768], [1.986, 10.219, 6.292], [8.837, 7.755, 5.749], [6.564, 5.569, 9.687], [6.565, 4.965, 4.924], [8.121, 10.857, 6.585]], "O": [[5.117, 9.303, 8.714], [2.744, 3.474, 6.57], [9.959, 8.042, 3.467], [1.582, 3.505, 3.66], [9.279, 9.846, 9.529], [3.469, 1.573, 0.129], [2.836, 6.041, 1.277], [9.41, 9.727, 5.401], [8.4, 4.299, 5.681], [2.019, 8.757, 7.974], [8.821, 2.084, 10.308], [7.122, 7.586, 9.911], [2.393, 10.773, 9.566], [5.097, 6.062, 8.361], [2.733, 6.422, 7.147], [0.414, 4.689, 0.1], [1.096, 9.172, 0.166], [2.607, 0.707, 2.513], [7.156, 0.801, 8.428], [4.146, 2.375, 4.153], [9.159, 3.784, 1.424], [8.015, 0.606, 3.919], [0.116, 10.842, 2.719], [0.047, 3.594, 5.875], [0.416, 5.812, 8.038], [2.447, 5.918, 4.182], [1.43, 2.4, 8.621], [7.199, 6.985, 4.729], [3.436, 10.364, 4.773], [10.6, 8.326, 7.99], [5.352, 7.274, 1.209], [0.183, 0.641, 10.8], [7.974, 6.132, 1.973], [5.529, 5.545, 3.051], [7.193, 3.7, 8.479], [10.696, 6.594, 5.681], [5.067, 0.189, 3.015], [3.618, 7.673, 10.232], [8.534, 5.062, 10.214], [7.567, 9.254, 2.657], [10.04, 2.272, 3.31], [7.085, 3.347, 3.7], [3.554, 0.608, 7.125], [4.765, 8.114, 6.537], [3.622, 3.899, 1.99], [2.898, 4.577, 9.47], [6.172, 2.161, 6.138], [6.447, 10.521, 0.258], [4.831, 8.361, 3.582], [5.674, 4.68, 0.375], [1.637, 8.222, 5.518], [0.978, 2.471, 1.479], [10.113, 3.568, 8.393], [0.352, 0.047, 7.581], [8.615, 6.392, 7.496], [2.14, 8.41, 2.863], [0.241, 5.866, 2.373], [6.139, 10.442, 5.982], [1.192, 1.061, 5.384], [8.704, 0.394, 1.274], [9.208, 1.627, 6.366], [10.022, 7.311, 10.635], [3.633, 9.676, 1.205], [4.729, 2.779, 8.5], [6.199, 2.065, 1.516], [7.716, 8.872, 7.385], [4.655, 5.112, 5.696]], "Sn": [[2.508, 7.97, 0.912], [0.979, 1.573, 3.492], [3.779, 7.771, 8.281], [8.908, 7.796, 9.028], [1.606, 4.437, 1.792], [3.136, 4.06, 4.738], [0.995, 4.328, 9.205], [3.839, 4.664, 7.713], [2.003, 0.146, 0.61], [3.244, 1.512, 8.934], [8.021, 0.253, 10.18], [6.884, 0.235, 2.22], [8.606, 2.521, 4.653], [6.565, 7.422, 2.838], [9.425, 9.964, 3.397], [9.647, 5.79, 0.88], [4.749, 0.862, 5.442], [0.467, 9.847, 9.236], [10.014, 1.957, 1.101], [9.932, 4.998, 6.786], [0.242, 1.966, 6.96], [4.253, 1.977, 2.039], [0.773, 7.217, 3.884]]}}, "structure_relaxed_by_dft": {"cubic_cell_side_angstrom": 10.941, "positions_angstrom": {"Al": [[8.659, 3.548, 9.369], [4.572, 5.532, 1.485], [6.335, 2.319, 7.861], [5.967, 9.173, 7.173], [3.753, 9.758, 3.091], [1.015, 7.323, 7.113]], "In": [[5.46, 8.748, 10.703], [3.765, 7.27, 4.994], [7.119, 4.065, 1.744], [1.982, 10.214, 6.287], [8.812, 7.744, 5.771], [6.565, 5.57, 9.675], [6.554, 4.954, 4.915], [8.139, 10.847, 6.587]], "O": [[5.111, 9.307, 8.709], [2.731, 3.472, 6.581], [9.969, 8.037, 3.402], [1.594, 3.496, 3.653], [9.269, 9.846, 9.522], [3.482, 1.563, 0.118], [2.831, 6.039, 1.29], [9.405, 9.703, 5.383], [8.393, 4.29, 5.673], [2.006, 8.754, 7.97], [8.821, 2.082, 10.294], [7.115, 7.59, 9.907], [2.39, 10.754, 9.552], [5.093, 6.071, 8.357], [2.72, 6.414, 7.146], [0.42, 4.695, 0.1], [1.09, 9.16, 0.169], [2.611, 0.703, 2.508], [7.152, 0.807, 8.422], [4.144, 2.379, 4.153], [9.171, 3.773, 1.429], [8.005, 0.603, 3.919], [0.129, 10.821, 2.736], [0.07, 3.609, 5.876], [0.409, 5.815, 8.039], [2.432, 5.909, 4.196], [1.444, 2.404, 8.627], [7.198, 6.972, 4.723], [3.43, 10.361, 4.769], [10.584, 8.321, 7.984], [5.342, 7.262, 1.2], [0.186, 0.644, 10.795], [7.957, 6.119, 1.974], [5.489, 5.554, 3.067], [7.191, 3.706, 8.468], [10.676, 6.593, 5.673], [5.066, 0.193, 3.021], [3.597, 7.664, 10.223], [8.531, 5.054, 10.225], [7.559, 9.243, 2.646], [10.037, 2.258, 3.317], [7.076, 3.343, 3.681], [3.559, 0.607, 7.12], [4.747, 8.124, 6.526], [3.622, 3.889, 1.955], [2.897, 4.602, 9.476], [6.186, 2.166, 6.121], [6.438, 10.512, 0.259], [4.839, 8.37, 3.576], [5.676, 4.678, 0.37], [1.619, 8.22, 5.517], [0.984, 2.473, 1.47], [10.11, 3.56, 8.385], [0.332, 0.058, 7.585], [8.599, 6.375, 7.513], [2.15, 8.405, 2.87], [0.24, 5.851, 2.388], [6.15, 10.439, 5.974], [1.196, 1.069, 5.39], [8.704, 0.395, 1.274], [9.217, 1.627, 6.356], [10.008, 7.317, 10.649], [3.634, 9.669, 1.205], [4.728, 2.783, 8.486], [6.201, 2.055, 1.498], [7.706, 8.865, 7.386], [4.654, 5.102, 5.707]], "Sn": [[2.502, 7.965, 0.916], [0.984, 1.565, 3.494], [3.767, 7.773, 8.273], [8.902, 7.794, 9.032], [1.608, 4.433, 1.792], [3.129, 4.054, 4.751], [0.997, 4.331, 9.201], [3.837, 4.667, 7.717], [2.005, 0.142, 0.605], [3.253, 1.504, 8.933], [8.01, 0.255, 10.177], [6.879, 0.231, 2.22], [8.591, 2.514, 4.644], [6.556, 7.415, 2.833], [9.417, 9.948, 3.38], [9.646, 5.788, 0.898], [4.754, 0.857, 5.43], [0.462, 9.843, 9.231], [10.015, 1.955, 1.093], [9.921, 4.995, 6.778], [0.248, 1.977, 6.962], [4.253, 1.976, 2.032], [0.77, 7.214, 3.886]]}}, "run_times": ["melt and quench on the learned potential PET-MAD-S 1.6 (with VASP's single points, to correct its pressure), 6 runs (101 to 104 atoms): 3,088 to 4,959 s each on 16 vCPUs (AMD EPYC).", "r²SCAN+rVV10 relaxation in VASP, 6 runs (101 to 104 atoms): 423 to 913 s each on 16 vCPUs (AMD EPYC, Intel Xeon).", "r²SCAN response to a field in VASP, 4 runs (101 to 104 atoms): 1,495 to 3,476 s each on 16 vCPUs (AMD EPYC, Intel Xeon).", "r²SCAN+rVV10 force constants in VASP, 4 runs (101 to 104 atoms): 815 to 1,253 s each on 16 vCPUs (AMD EPYC, Intel Xeon).", "r²SCAN+rVV10 elastic constants in VASP, 6 runs (101 to 104 atoms): 1,155 to 2,453 s each on 16 vCPUs (AMD EPYC).", "HSE06 levels in VASP, 4 runs (101 to 104 atoms): 273 to 397 s each on 16 vCPUs (AMD EPYC, Intel Xeon).", "r²SCAN optical spectrum in VASP, 4 runs (101 to 104 atoms): 1,925 to 2,572 s each on 16 vCPUs (AMD EPYC)."]}